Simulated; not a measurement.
{"formula": "TaCoNi4", "space_group": "F-43m", "property": "plasma frequency and Fermi velocity", "method": {"name": "r²SCAN", "program": "The DFT code and BoltzTraP2 26.3.1", "known_error": "In our tests on 28 metals, its plasma frequencies missed the measured ones by 13% in the median and were mostly too high, most of all in the magnets Fe and FeSn, at 1.7 and 2.6 times the measured."}, "notes": ["BoltzTraP2 interpolated the bands from 104 irreducible k-points. The sums over the Fermi surface are at 300 K, without spin–orbit coupling. The plasma frequency is Drude's, unscreened. All electrons are taken to have one mean free path λ, which isn't calculated. Correlations that make electrons heavier are left out.", "These are the figures of the magnetic order that is given, and can change much with that order.", "The remaining notes are on the crystal's structure and ground state.", "r²SCAN puts the magnetic metals Cr, Fe and Co too low in energy beside many of their compounds, so one that has been made can seem unstable, most of all where that element is among its competing phases.", "r²SCAN can give a metal moments that are too large, or that the real one lacks, and can choose the wrong order."], "structure": {"cell": {"a": 6.546}, "sites": [["Ta", "4a", 0, 0, 0], ["Co", "4c", 0.25, 0.25, 0.25], ["Ni", "16e", 0.6242, 0.6242, 0.6242]], "relaxed_in": "r²SCAN", "starting_structure": "a calculated one from the Alexandria database"}, "values": {"plasma_frequency_eV": 2.55, "rms_fermi_velocity_1e5_m_per_s": 2.51, "resistivity_times_mean_free_path_1e-16_ohm_m2": 21.1, "spin_polarisation_of_current_percent": 40}, "ground_state": {"method": "r²SCAN", "program": "dft", "energy_above_hull_meV_per_atom": 59, "magnetic_order": "ferromagnetic"}, "notes_on_the_results": {"notes": ["The mean plasma frequency is 2.13 eV for the majority spin and 1.40 eV for the minority spin, which add in squares. In these sums the two spins have 0.22 and 0.24 states per eV and atom, with root-mean-square velocities of 3.06 and 1.90 × 10⁵ m/s. With one relaxation time, the current's spin polarisation is 40%, in favour of the majority spin."]}, "run_times": {"this_property": ["r²SCAN single point with band energies, 2 runs (6 atoms, 11×11×11 k-mesh, spin-polarised): 22 s (bands at 45 k-points) and 29 s (bands at 104 k-points) on 4 vCPUs (Intel Xeon).", "r²SCAN single point with band energies (6 atoms, 11×11×11 k-mesh, bands at 320 k-points, spin-polarised): 33 s on 16 vCPUs (Intel Xeon).", "BoltzTraP2, band interpolation and Boltzmann transport, 2 runs (6 atoms, 13 bands): 8 s (45 irreducible k-points) and 8 s (104 irreducible k-points) on 4 vCPUs (AMD EPYC).", "Together these used 13 vCPU-minutes."]}}